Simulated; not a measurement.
{"formula": "La3PtGa5O14", "space_group": "P321", "property": "spin–orbit splittings at the band edges", "method": {"name": "r²SCAN with spin–orbit coupling", "program": "dft", "known_error": "In our tests on 11 semiconductors with no atom heavier than tellurium, r²SCAN's split-off energies were typically 5% under the measured ones (in Carrier and Wei, arXiv:cond-mat/0403409), while its gaps are usually too narrow, and its spin splittings have had only one test against measurement (Sakano et al., arXiv:1205.3005)."}, "notes": ["The bands, and so the gap, were made self-consistent with spin–orbit coupling, with no atom moved.", "Coordinates of k are in the reciprocal axes of the conventional cell.", "The remaining notes are on the crystal's structure and ground state.", "In our tests on compounds of Rh, Ir, Pd, Pt or Au with oxygen or a halogen, the gap in r²SCAN was typically 30 to 50% narrower than HSE06's, which may itself be too wide.", "With spin–orbit coupling a gap in r²SCAN is usually too narrow, so it needn't be nearer the real one than the gap without."], "values": {"r²SCAN_gap_without_the_coupling_eV": 2.81, "r²SCAN_gap_with_the_coupling_eV": 2.68, "valence_top_at": "near k = (0, 0, 0.05)", "conduction_bottom_at": "near k = (0.33, 0.33, 0.3)", "valence_spin_splitting_meV": 19, "valence_spin_splitting_coefficient_α_eV_Å": 0.15, "conduction_spin_splitting_meV": 73}, "structure": {"cell": {"a": 8.234, "c": 5.187}, "sites": [["La", "3e", 0.422, 0, 0], ["Pt", "1a", 0, 0, 0], ["Ga", "2d", "1/3", "2/3", 0.4695], ["Ga", "3f", 0.7567, 0, 0.5], ["O", "2d", "1/3", "2/3", 0.8178], ["O", "6g", 0.0833, 0.2217, 0.7605], ["O", "6g", 0.1472, 0.6893, 0.3044]], "relaxed_in": "r²SCAN", "starting_structure": "a guess, made by putting other elements into another crystal's structure, and relaxing or resizing it with learned potentials"}, "ground_state": {"method": "r²SCAN", "program": "dft", "energy_above_hull_meV_per_atom": 0, "magnetic_order": "none"}, "notes_on_the_results": {"notes": ["Without the coupling, the valence edge at H has three levels within 490 meV. With it, the second pair of levels there lies 522 meV lower than the first, and the third 802 meV lower. The closest fit to one threefold level has a split-off energy of 505 meV, with the reverse of the coupling's sign in p orbitals. That doesn't count as a value, since levels so far apart may be unrelated, and fit by chance.", "Without the coupling, the conduction edge isn't a threefold level that lies clear of the other bands, so it gets no split-off energy.", "Spins at the valence edge: the band's two branches lie 19 meV apart. The edge lies 0.063 Å⁻¹ from Γ, where time reversal makes them meet, and 4.7 meV higher than the band there. Near Γ they part by 2αk, with a linear coefficient α of 0.15 eV Å along [0 0 1] and next to nothing across it. The spins keep mostly to one axis, along [0 0 1]. Their component along it makes up 100% of their squared length, with each direction of k weighted by its splitting squared. But the spin–orbit field that splits the branches keeps less to one axis than the spins do, since they follow it more fully along some axes than along others. The field's share, which is the largest α² over the sum of α² along α's three principal axes, is 96%, and counts as the overall share.", "Spins at the conduction edge: the band's two branches lie 73 meV apart, with their spins along [0 0 1]. The edge is a valley away from the k-points at which time reversal makes them meet, so it has no Rashba coefficient. Of such points the band comes nearest to the edge at A, 104 meV higher, near which its branches part by 2αk, with α of 0.66 eV Å along [0 0 1] and next to nothing across it."]}, "run_times": {"this_property": ["r²SCAN+SOC single point with band energies (23 atoms, 36 k-points, with a search for the band edges): 9.4 min on 16 vCPUs (Intel Xeon)."]}}